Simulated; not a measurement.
{"formula": "Cs2Sr2(CO3)3", "space_group": "I2_13", "property": "electric field gradients and quadrupole couplings", "method": {"name": "r²SCAN", "program": "dft", "known_error": "In our tests on 74 crystals, 83 quadrupole couplings of various elements lay typically 10% from the measured ones, and within 25% four times in five, though small ones can be far off."}, "notes": ["The gradients are for atoms at rest. Vzz is the tensor's principal value of largest size. A coupling is the size of eQVzz/h, for the isotope's tabulated quadrupole moment Q (Stone, IAEA, INDC(NDS)-0833, 2021). A site's number counts its element's sites in the structure's order.", "The remaining notes are on the crystal's structure and ground state.", "The gap in r²SCAN is typically 20 to 30% too narrow, by our tests."], "caution": "Some of these results are doubtful; see the notes after them.", "structure": {"cell": {"a": 10.058}, "sites": [["Cs", "8a", 0.305, 0.305, 0.305], ["Sr", "8a", 0.0468, 0.0468, 0.0468], ["C", "12b", 0.3448, 0, 0.25], ["O", "12b", 0.4732, 0, 0.25], ["O", "24c", -0.0037, 0.3612, 0.2818]], "relaxed_in": "r²SCAN", "starting_structure": "a calculated one from the Materials Project"}, "values": {"sites": {"Cs": {"Vzz_1e21_V_per_m2": -5.99, "asymmetry": 0.0, "isotope": "133Cs", "quadrupole_coupling_size_MHz": 0.497, "highest_NQR_line_MHz": 0.107}, "Sr": {"Vzz_1e21_V_per_m2": 5.54, "asymmetry": 0.0, "isotope": "87Sr", "quadrupole_coupling_size_MHz": 40.9, "highest_NQR_line_MHz": 6.81}, "C": {"Vzz_1e21_V_per_m2": 2.94, "asymmetry": 0.02}, "O1": {"Vzz_1e21_V_per_m2": 11.3, "asymmetry": 0.99, "isotope": "17O", "quadrupole_coupling_size_MHz": 6.98, "highest_NQR_line_MHz": 1.85}, "O2": {"Vzz_1e21_V_per_m2": -12.1, "asymmetry": 0.95, "Vzz_axis": "at 90° to its shortest bond (to C)", "isotope": "17O", "quadrupole_coupling_size_MHz": 7.46, "highest_NQR_line_MHz": 1.99}}}, "ground_state": {"method": "r²SCAN", "program": "dft", "energy_above_hull_meV_per_atom": 2, "magnetic_order": "none"}, "notes_on_the_results": {"notes": ["By Löwdin's projections, O1's p orbital along the axis of Vzz holds 1.42 electrons, and the two across it 1.71 each on average; O2's p orbital along the axis of Vzz holds 1.81 electrons, and the two across it 1.52 each on average. These counts move charge from anions to cations, so they compare only between sites with like neighbours, and to about 0.03 electron. In our tests such counts followed large changes of a gradient, but not always those of about 10%.", "Where the asymmetry is near 1, Vzz's sign and axis say little."]}, "run_times": {"this_property": ["r²SCAN single point with electric field gradients (32 atoms, 5×5×5 k-mesh): 9 s on 16 vCPUs (AMD EPYC).", "r²SCAN single point (32 atoms, 5×5×5 k-mesh): 19 s on 16 vCPUs (AMD EPYC).", "Together these used 7.5 vCPU-minutes."]}}